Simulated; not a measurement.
{"material": "AlN with Li on 12.5% of the cation sites and Si on 25% of the cation sites, stress-free", "series": ["AlN with 6 Li on cation sites and 12 X on cation sites, in a cell of 48 formula units, stress-free: the element X changes", "AlN with n Li on cation sites and 2n Si on cation sites, in a cell of 48 formula units, stress-free: the number n changes"], "method": "Plane-wave PAW DFT in our DFT code, with static nuclei, in a neutral periodic cell of 48 formula units, Al30Si12Li6N48. Structures were searched with the learned potential PET-MAD, which also proposed the steps, and relaxed on r²SCAN+rVV10's forces at the k-point (¼, ¼, ¼). Values in r²SCAN, PBEsol and LDA are each relaxed again in that functional, on its own lattice, and HSE06's are single points on the r²SCAN+rVV10 structures. Energies, gaps and charges are taken on four k-points that include Γ, after a search for lower electronic states, which also tries spin in the main method, and in the others if the gap is narrow. A gap is between the last filled and the first empty level there, a defect's included. The smooth cutoff is centred at 570 eV, or 510 eV in HSE06. The cell's size and c/a are free, and it keeps its hexagonal or cubic shape. The cations are in one fixed quasi-random arrangement. Coordinations are Hoppe's effective ones, with their weighted bond lengths. The layered structure is the wurtzite's own cell, relaxed with each column's mean buckling held at zero, so it needn't be a minimum. Rock salt and zinc blende have a quasi-random arrangement of their own. Two cells' levels are lined up by the mean electrostatic potential at their N atoms. There is no vibrational, surface or interface energy.", "known_errors": ["The checks against measurements give mean differences, for r²SCAN+rVV10 unless another method is named. Our marks were set beforehand. A value's is in brackets, and changes between compositions or stresses have to be within 50% of their size, with 80% going the right way.", "The lattice constant a, against AlScN and GaScN films: 0.8% off on 13 values (mark 1%); the changes are 31% off; 9 of 9 go the right way. This met our marks.", "The ratio c/a, against AlScN, AlBN, GaScN and ZnMgO films: 0.9% off on 20 values (mark 1.5%); the changes are 33% off; 12 of 12 go the right way. This met our marks.", "The HSE06 gap, against AlScN, AlBN, AlYN and ZnMgO films: 12% off on 13 values (mark 10%); the changes are 39% off; 7 of 8 go the right way. This missed our marks.", "The dopant's share past which rock salt is lower than wurtzite, against where it first appears in films: 33% off on 4 values (mark 25%). This missed our marks. It's 49% against 35 to 40% in AlScN, 37% against 58% in ZnMgO, and 19% against 30% in AlCrN.", "Other dopants weren't checked, nor the effects of vacancies or strain.", "VASP's r²SCAN+rVV10 differs by 1% on 7 energies (of 339 meV per formula unit on average).", "In undoped crystals, on 33 energies (of 350 meV per formula unit on average), the differences from the RPA are 3% for r²SCAN+rVV10, 5% for r²SCAN, 9% for PBEsol, 6% for LDA and 4% for HSE06.", "A doped cell's stress-free phases are searched twice, the second time harder. So a lower form may remain.", "Another quasi-random arrangement of the dopants changed 36 energies between phases by 5% on average, and 27 meV per formula unit at most."], "energy_over_the_wurtzite_phase_meV_per_formula_unit": {"layered hexagonal (held flat)": {"r²SCAN+rVV10": 226.2, "r²SCAN": 234.7, "PBEsol": 185.1, "LDA": 182.0, "HSE06": 219.6, "methods_agree_on_the_sign": "yes"}, "rock salt": {"r²SCAN+rVV10": 344.1, "r²SCAN": 384.2, "PBEsol": 236.0, "LDA": 220.2, "HSE06": 331.2, "methods_agree_on_the_sign": "yes"}, "zinc blende": {"r²SCAN+rVV10": 80.1, "r²SCAN": 80.7, "PBEsol": 74.0, "LDA": 75.9, "HSE06": 84.6, "methods_agree_on_the_sign": "yes"}}, "lowest_of_these": {"r²SCAN+rVV10": "wurtzite", "r²SCAN": "wurtzite", "PBEsol": "wurtzite", "LDA": "wurtzite", "HSE06": "wurtzite"}, "changes": {"from": "AlN, stress-free", "the layered hexagonal (held flat) phase's energy over the wurtzite phase's, in meV per formula unit": {"r²SCAN+rVV10": 8.8, "r²SCAN": 7.3, "PBEsol": 0.4, "LDA": 0.8, "HSE06": 3.7, "methods_agree_on_the_sign": "too close to tell"}, "the rock salt phase's energy over the wurtzite phase's, in meV per formula unit": {"r²SCAN+rVV10": 43.2, "r²SCAN": 42.0, "PBEsol": 27.3, "LDA": 26.2, "HSE06": 40.8, "methods_agree_on_the_sign": "yes"}, "the zinc blende phase's energy over the wurtzite phase's, in meV per formula unit": {"r²SCAN+rVV10": 32.2, "r²SCAN": 32.4, "PBEsol": 29.5, "LDA": 30.8, "HSE06": 32.3, "methods_agree_on_the_sign": "yes"}, "the wurtzite phase's gap, in eV": {"r²SCAN+rVV10": -1.97, "r²SCAN": -1.97, "PBEsol": -1.77, "LDA": -1.88, "HSE06": -1.91, "methods_agree_on_the_sign": "yes"}, "the wurtzite phase's last filled and first empty levels, in eV": {"HSE06": [1.76, -0.15]}}, "phases": {"wurtzite": {"search": "PET-MAD relaxed 51 starts, of which 51 kept this phase, and r²SCAN+rVV10 refined 2.", "r²SCAN+rVV10": {"a_A": 3.072, "c_A": 4.925, "c_over_a": 1.603, "mean_u": 0.3807, "least_and_most_buckling_of_a_column_A": [0.43, 0.74], "volume_per_cation_site_A3": 20.13, "by_element": {"Al": {"coordination": 3.8, "bond_A": 1.872, "bader_charge_e": 2.5}, "Li": {"coordination": 3.9, "bond_A": 1.982, "bader_charge_e": 0.87}, "Si": {"coordination": 3.8, "bond_A": 1.765, "bader_charge_e": 3.15}, "N": {"coordination": 3.7, "bond_A": 1.847, "bader_charge_e": -2.46}}}, "r²SCAN": {"a_A": 3.077, "c_A": 4.932}, "PBEsol": {"a_A": 3.081, "c_A": 4.932}, "LDA": {"a_A": 3.056, "c_A": 4.893}, "gap_eV": {"r²SCAN+rVV10": 2.92, "r²SCAN": 2.93, "PBEsol": 2.34, "LDA": 2.54, "HSE06": 3.72}}, "layered hexagonal (held flat)": {"r²SCAN+rVV10": {"a_A": 3.286, "c_A": 4.053, "c_over_a": 1.233, "mean_u": 0.5, "least_and_most_buckling_of_a_column_A": [0.0, 0.0], "volume_per_cation_site_A3": 18.95, "by_element": {"Al": {"coordination": 4.6, "bond_A": 1.932, "bader_charge_e": 2.53}, "Li": {"coordination": 4.8, "bond_A": 2.056, "bader_charge_e": 0.87}, "Si": {"coordination": 4.3, "bond_A": 1.807, "bader_charge_e": 3.16}, "N": {"coordination": 4.3, "bond_A": 1.901, "bader_charge_e": -2.48}}}, "r²SCAN": {"a_A": 3.292, "c_A": 4.057}, "PBEsol": {"a_A": 3.298, "c_A": 4.058}, "LDA": {"a_A": 3.271, "c_A": 4.023}, "gap_eV": {"r²SCAN+rVV10": 3.02, "r²SCAN": 3.04, "PBEsol": 2.26, "LDA": 2.28, "HSE06": 3.74}, "last_filled_and_first_empty_levels'_shifts_from_the_wurtzite_phase_eV": {"HSE06": [-0.2, -0.18]}}, "rock salt": {"search": "PET-MAD relaxed 51 starts, of which 51 kept this phase, and r²SCAN+rVV10 refined 2.", "r²SCAN+rVV10": {"a_A": 4.003, "volume_per_cation_site_A3": 16.04, "by_element": {"Al": {"coordination": 5.8, "bond_A": 2.001, "bader_charge_e": 2.54}, "Li": {"coordination": 5.8, "bond_A": 2.09, "bader_charge_e": 0.87}, "Si": {"coordination": 5.5, "bond_A": 1.903, "bader_charge_e": 3.15}, "N": {"coordination": 5.6, "bond_A": 1.981, "bader_charge_e": -2.48}}}, "r²SCAN": {"a_A": 4.009}, "PBEsol": {"a_A": 4.013}, "LDA": {"a_A": 3.978}, "gap_eV": {"r²SCAN+rVV10": 3.64, "r²SCAN": 3.64, "PBEsol": 2.9, "LDA": 3.0, "HSE06": 4.39}, "last_filled_and_first_empty_levels'_shifts_from_the_wurtzite_phase_eV": {"HSE06": [-0.36, 0.31]}}, "zinc blende": {"search": "PET-MAD relaxed 51 starts, of which 51 kept this phase, and r²SCAN+rVV10 refined 2.", "r²SCAN+rVV10": {"a_A": 4.324, "volume_per_cation_site_A3": 20.21, "by_element": {"Al": {"coordination": 3.8, "bond_A": 1.875, "bader_charge_e": 2.49}, "Li": {"coordination": 3.7, "bond_A": 1.983, "bader_charge_e": 0.87}, "Si": {"coordination": 3.9, "bond_A": 1.763, "bader_charge_e": 3.14}, "N": {"coordination": 3.6, "bond_A": 1.844, "bader_charge_e": -2.45}}}, "r²SCAN": {"a_A": 4.329}, "PBEsol": {"a_A": 4.334}, "LDA": {"a_A": 4.299}, "gap_eV": {"r²SCAN+rVV10": 1.53, "r²SCAN": 1.57, "PBEsol": 1.01, "LDA": 1.01, "HSE06": 2.21}, "last_filled_and_first_empty_levels'_shifts_from_the_wurtzite_phase_eV": {"HSE06": [0.51, -1.01]}}}, "r²SCAN+rVV10_structure_of_the_wurtzite_phase": {"cell_A": [[9.217, 0.0, 0.0], [0.0, 10.643, 0.0], [0.0, 0.0, 9.849]], "fractional_positions": {"Al": "0.0025 0.0011 0.0065; 0.1640 0.2511 0.0028; 0.0035 0.0015 0.4967; 0.1667 0.2457 0.5064; 0.0033 0.1675 0.7432; 0.1660 0.4176 0.7444; 0.0009 0.6727 0.2473; 0.1638 0.9141 0.2483; 0.0020 0.5067 0.4944; 0.0027 0.6696 0.7422; 0.1692 0.9123 0.7405; 0.3289 0.1672 0.2484; 0.4988 0.4216 0.2488; 0.4990 0.2471 0.5053; 0.3275 0.5060 0.0031; 0.4957 0.7489 0.0088; 0.4976 0.9077 0.2490; 0.4953 0.9197 0.7420; 0.8395 0.2507 0.0058; 0.6708 0.1697 0.2495; 0.6658 0.9979 0.5003; 0.8354 0.2473 0.4998; 0.6665 0.1673 0.7479; 0.8349 0.4173 0.7472; 0.6696 0.5025 0.0047; 0.8370 0.9149 0.2469; 0.6625 0.5048 0.4956; 0.8333 0.7489 0.4980; 0.6635 0.6695 0.7421; 0.8331 0.9146 0.7442", "Li": "0.0011 0.1665 0.2563; 0.1701 0.7477 0.5074; 0.3321 0.1673 0.7471; 0.3368 0.6696 0.2542; 0.3321 0.6686 0.7413; 0.6628 0.6695 0.2551", "Si": "0.1758 0.4136 0.2491; 0.9997 0.5010 0.0013; 0.1761 0.7505 0.0003; 0.3362 0.0031 0.0048; 0.4963 0.2454 0.0037; 0.3286 0.9959 0.5018; 0.4991 0.4099 0.7445; 0.3411 0.5043 0.5024; 0.4966 0.7433 0.5086; 0.6619 0.9987 0.0048; 0.8284 0.4129 0.2497; 0.8259 0.7485 0.0075", "N": "0.9996 0.9944 0.1882; 0.1732 0.2629 0.1920; 0.0004 0.1691 0.4548; 0.1793 0.4226 0.4327; 0.9984 0.9992 0.6942; 0.1613 0.2568 0.6923; 0.9997 0.1655 0.9400; 0.1549 0.4255 0.9409; 0.0010 0.4896 0.1860; 0.1579 0.7533 0.1725; 0.9886 0.6634 0.4299; 0.1766 0.9298 0.4355; 0.9974 0.5011 0.6850; 0.1596 0.7516 0.7077; 0.9943 0.6648 0.9494; 0.1820 0.9180 0.9447; 0.3346 0.0019 0.1814; 0.5011 0.2505 0.1814; 0.3380 0.1570 0.4411; 0.4929 0.4154 0.4404; 0.3326 0.9956 0.6757; 0.5112 0.2589 0.6925; 0.3403 0.1630 0.9575; 0.4987 0.4054 0.9341; 0.3260 0.4874 0.1880; 0.5034 0.7560 0.1855; 0.3522 0.6552 0.4589; 0.4901 0.9116 0.4447; 0.3442 0.4805 0.6812; 0.5086 0.7588 0.6843; 0.3277 0.6694 0.9483; 0.4988 0.9299 0.9418; 0.6658 0.0036 0.1811; 0.8271 0.2623 0.1908; 0.6638 0.1654 0.4388; 0.8317 0.4168 0.4300; 0.6667 0.0028 0.6914; 0.8304 0.2521 0.6948; 0.6595 0.1621 0.9482; 0.8434 0.4236 0.9426; 0.6752 0.4878 0.1907; 0.8384 0.7520 0.1765; 0.6575 0.6724 0.4597; 0.8311 0.9169 0.4382; 0.6570 0.4944 0.6962; 0.8327 0.7486 0.6924; 0.6729 0.6695 0.9392; 0.8186 0.9124 0.9442"}}, "run_times": ["one phase's search with PET-MAD, and its r²SCAN+rVV10 relaxations in our DFT code, 6 runs (96 atoms): 100 to 212 s each on 8 vCPUs (AMD EPYC 9755, Intel Xeon).", "one route's r²SCAN+rVV10 relaxations and elastic bands in our DFT code, with starts and steps from PET-MAD (96 atoms): 809 s on 8 vCPUs (AMD EPYC 9755).", "r²SCAN+rVV10 single points in our DFT code, with a search for lower electronic states and Bader charges (96 atoms): 311 s on 8 vCPUs (AMD EPYC 9755).", "the phases, bands and saddle relaxed again in r²SCAN, in our DFT code, with steps from PET-MAD (96 atoms): 431 s on 8 vCPUs (AMD EPYC 9755).", "r²SCAN single points in our DFT code, with a search for lower electronic states (96 atoms): 108 s on 8 vCPUs (AMD EPYC 9755).", "the phases, bands and saddle relaxed again in PBEsol, in our DFT code, with steps from PET-MAD (96 atoms): 422 s on 8 vCPUs (AMD EPYC 9755).", "PBEsol single points in our DFT code, with a search for lower electronic states (96 atoms): 54 s on 8 vCPUs (AMD EPYC 9755).", "the phases, bands and saddle relaxed again in LDA, in our DFT code, with steps from PET-MAD (96 atoms): 299 s on 8 vCPUs (AMD EPYC 9755).", "LDA single points in our DFT code, with a search for lower electronic states (96 atoms): 59 s on 8 vCPUs (Intel Xeon 6975P-C).", "HSE06 single points in our DFT code, with a search for lower electronic states (96 atoms): 30 s on one H100."]}